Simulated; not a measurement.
{"material": "I4/mcm Ta₂B(101) on I4/mmm TiAl₃(001)", "family": "joints between two conductors", "design": {"substrate": "TiAl3", "film": "Ta2B", "fit": 1}, "method": "One abrupt interface between two stoichiometric slabs in vacuum, at 0 K, with the film strained to the substrate. Indices are on the axes of each space group's standard setting. Each crystal was relaxed beforehand in r²SCAN+rVV10 in VASP. The learned potential PET-MAD ranked its faces and endings, and with D3 chose the arrangement, and but for magnetic metals and some other magnets set the film's thinning and inner displacements and each slab's far face, which DFT holds as they are. r²SCAN+rVV10 in our DFT code (PAW, 480 eV, dipole correction) relaxed up to 6 Å on each side of the interface, and the same atoms of each slab alone, for up to three pairs of endings. The values are those of the pair with the highest work of separation less the cost of its two cuts, which is the potential's less what the bare slabs gain in DFT.", "check_against_measurements": {"summary": "The works were compared with published values for 30 pairs. The 6 pairs of solid elements, whose values rest on estimated surface energies, were 0.27 J/m² off (root mean square), but the 24 of a metal on a carbide, nitride or boride, mostly measured as liquid drops and then raised by 28% (the median by which the solid metals' calculated surface energies exceed their liquids' measured surface tensions), were 1.3 J/m² too high on average, and their differences hardly beat predicting none (1.15 against 1.26 J/m²). The work functions of 41 faces, nearly all of elements, were 0.31 eV off, and 0.11 eV too low on average. Works between other compounds, and the distance, are unchecked. About a fifth of the library was added after this comparison: most of its magnets, ordered alloys and semimetals, every crystal of over 24 atoms, and those with Pr, Nd or a noble gas.", "properties": {"work of separation": {"bar": "missed, with an error in a change of 1.18 J/m², against a bar of 0.45 and 1.44 for predicting no change", "least_change_taken_as_resolved": "1.45 J/m²"}, "contact potential": {"bar": "missed, with an error in a change of 0.41 eV, against a bar of 0.30 and 0.82 for predicting no change", "least_change_taken_as_resolved": "0.45 eV"}}}, "warnings": ["Nothing tests how far the two crystals would react in time, or whether this interface could be grown. Other faces, endings or oxygen contents can give very different values."], "substrate": {"formula": "TiAl3", "space_group": "I4/mmm", "lattice_lengths_A": [3.816, 3.816, 8.548], "face": "(001)", "cells_in_the_ending": 1, "outer_planes_before_relaxing": "TiAl, Al₂ at 2.1 Å", "on_the_relaxed_bare_face": "each element's outermost atom lies at a depth of 0.0 Å for Al and 0.1 Å for Ti", "bare_work_function_eV": 4.34}, "film": {"formula": "Ta2B", "space_group": "I4/mcm", "lattice_lengths_A": [5.768, 5.768, 4.861], "face": "(101)", "cells_in_the_ending": 1, "outer_planes_before_relaxing": "Ta, B at 0.3 Å, Ta at 0.6 Å, Ta at 1.9 Å", "on_the_relaxed_bare_face": "each element's outermost atom lies at a depth of 0.0 Å for Ta and 0.5 Å for B", "note": "The lattice lengths are the unstrained crystal's, and the bare levels the strained film's.", "bare_work_function_eV": 3.67}, "fit": "4 cells of Ta₂B(101) on 6 of TiAl₃(001), with [10-1] along [100], in 87.4 Å² and 156 atoms; the film is strained by +1.2% and −0.8% in the plane and +0.1% along its normal", "values": {"work_of_separation_J_per_m2": 4.26, "shortest_distance_across_A": 2.32, "contact_potential_eV": -0.67}, "standard_errors": {}, "definitions": {"work_of_separation_J_per_m2": "The energy to part the interface into two relaxed slabs, with the film still strained.", "shortest_distance_across_A": "The shortest distance between an atom of the substrate and one of the film.", "contact_potential_eV": "The film's work function less the substrate's, on the bare faces that join."}, "search": ["the learned potential PET-MAD, with D3's dispersion, relaxed 32 placings of 2 pairs of endings, and has a work of separation of 4.41 J/m² for this one", "TiAl₃ ends, before relaxing and in one cell of its face, in TiAl, Al₂ at 2.1 Å", "Ta₂B ends, before relaxing and in one cell of its face, in Ta, B at 0.3 Å, Ta at 0.6 Å, Ta at 1.9 Å"], "other_endings": ["in the same DFT with TiAl₃ ending in Al₂, TiAl at 2.1 Å, which ranks 0.65 J/m² behind: contact potential −0.56 eV and work of separation 3.59 J/m², with a bare work function of 4.23 eV for TiAl₃ and B–Al nearest across (its joined cell's furthest atom, of Al, moved 1.19 Å; less sure, for the start of a reaction or of mixing)"], "bonding": "shortest distance across 2.32 Å (B–Ti, the film's atom first); contacts within 1.17 times their covalent radii and 0.7 Å of both atoms' shortest: B–Ti 5.7 per nm² at 2.32–2.69 Å, Ta–Al 9.2 per nm² at 2.56–3.02 Å, Ta–Ti 16.0 per nm² at 2.74–3.27 Å", "structure": {"cell_A": [[7.631, 0.0, 0.0], [0.0, 11.447, 0.0], [0.0, 0.0, 38.4]], "symbols": "Al Al Ti Al Al Al Ti Al Al Al Ti Al Al Al Ti Al Al Al Ti Al Al Al Ti Al Al Al Ti Al Al Al Ti Al Al Al Ti Al Al Al Ti Al Al Al Ti Al Al Al Ti Al Al Al Ti Al Al Al Ti Al Al Al Ti Al Al Al Ti Al Al Al Ti Al Al Al Ti Al Ta B Ta Ta B Ta Ta B Ta Ta B Ta Ta B Ta Ta B Ta Ta B Ta Ta B Ta Ta B Ta Ta B Ta Ta B Ta Ta B Ta Ta B Ta Ta B Ta Ta B Ta Ta B Ta Ta B Ta Ta B Ta Ta B Ta Ta B Ta Ta B Ta Ta B Ta Ta B Ta Ta B Ta Ta B Ta Ta B Ta Ta B Ta Ta B Ta", "substrate_atoms": 72, "positions_from_the_learned_potential_A": [[1.91, 3.82, 7.12], [3.82, 1.91, 7.12], [3.82, 3.81, 9.16], [1.91, 1.91, 9.22], [3.82, 1.91, 11.3], [1.91, 3.82, 11.3], [1.91, 1.91, 13.43], [3.81, 3.83, 13.4], [1.89, 3.86, 15.53], [3.84, 1.91, 15.47], [0.04, 0.07, 17.79], [1.92, 1.88, 17.16], [1.91, 7.63, 7.12], [3.82, 5.72, 7.12], [3.82, 7.63, 9.16], [1.91, 5.72, 9.22], [3.82, 5.72, 11.3], [1.91, 7.63, 11.3], [1.91, 5.73, 13.45], [3.81, 7.63, 13.42], [1.91, 7.62, 15.57], [3.78, 5.72, 15.57], [0.01, 3.64, 17.79], [1.86, 5.73, 17.6], [1.91, 0.0, 7.12], [3.82, 9.54, 7.12], [3.82, 11.45, 9.16], [1.91, 9.54, 9.22], [3.82, 9.54, 11.3], [1.91, 0.0, 11.3], [1.91, 9.53, 13.43], [3.81, 11.44, 13.39], [1.9, 11.39, 15.5], [3.76, 9.55, 15.54], [7.43, 7.67, 18.15], [1.86, 9.43, 17.63], [5.72, 3.82, 7.12], [0.0, 1.91, 7.12], [0.0, 3.81, 9.16], [5.72, 1.91, 9.22], [7.63, 1.91, 11.3], [5.72, 3.82, 11.3], [5.72, 1.91, 13.41], [7.63, 3.82, 13.4], [5.72, 3.8, 15.53], [7.58, 1.91, 15.49], [3.74, 11.4, 18.04], [5.66, 1.86, 17.45], [5.72, 7.63, 7.12], [0.0, 5.72, 7.12], [0.0, 7.63, 9.16], [5.72, 5.72, 9.22], [7.63, 5.72, 11.3], [5.72, 7.63, 11.3], [5.73, 5.73, 13.45], [0.01, 7.62, 13.42], [5.72, 7.62, 15.53], [0.0, 5.72, 15.59], [3.74, 3.72, 17.89], [5.67, 5.73, 17.4], [5.72, 0.0, 7.12], [0.0, 9.54, 7.12], [0.0, 11.45, 9.16], [5.72, 9.54, 9.22], [7.63, 9.54, 11.3], [5.72, 0.0, 11.3], [5.73, 9.53, 13.44], [0.01, 11.44, 13.39], [5.72, 0.04, 15.45], [0.06, 9.54, 15.53], [3.97, 7.77, 17.72], [5.74, 9.63, 17.21], [3.2, 10.29, 31.28], [1.53, 0.66, 30.83], [3.9, 1.71, 30.79], [1.67, 2.67, 29.53], [0.28, 0.69, 29.34], [2.43, 11.13, 28.87], [3.83, 1.7, 27.68], [6.02, 0.7, 27.24], [0.75, 1.64, 27.06], [2.28, 11.21, 25.81], [4.55, 0.72, 25.5], [3.01, 2.63, 25.19], [0.72, 1.64, 23.93], [3.08, 0.69, 23.74], [5.27, 1.7, 23.31], [2.86, 2.55, 22.16], [1.18, 0.7, 21.62], [3.62, 11.27, 21.43], [5.21, 1.7, 20.11], [7.53, 0.68, 20.18], [2.05, 1.73, 19.7], [3.2, 4.57, 31.28], [1.53, 6.39, 30.83], [3.9, 7.44, 30.79], [1.67, 8.4, 29.53], [0.28, 6.41, 29.34], [2.43, 5.41, 28.87], [3.83, 7.43, 27.68], [6.02, 6.42, 27.24], [0.75, 7.37, 27.06], [2.28, 5.49, 25.81], [4.55, 6.44, 25.5], [3.01, 8.35, 25.19], [0.72, 7.37, 23.94], [3.08, 6.43, 23.76], [5.26, 7.43, 23.32], [2.88, 8.32, 22.13], [1.19, 6.44, 21.66], [3.6, 5.54, 21.53], [5.2, 7.39, 20.21], [7.55, 6.46, 20.24], [2.11, 7.39, 19.72], [7.01, 1.71, 31.28], [5.35, 3.53, 30.83], [0.09, 4.57, 30.79], [5.48, 5.54, 29.53], [4.09, 3.55, 29.34], [6.24, 2.55, 28.87], [0.02, 4.57, 27.68], [2.2, 3.56, 27.24], [4.57, 4.51, 27.06], [6.09, 2.63, 25.81], [0.74, 3.58, 25.5], [6.83, 5.49, 25.19], [4.54, 4.5, 23.94], [6.9, 3.56, 23.76], [1.45, 4.56, 23.32], [6.69, 5.43, 22.16], [4.99, 3.55, 21.64], [7.43, 2.7, 21.48], [1.38, 4.58, 20.13], [3.73, 3.56, 20.22], [5.86, 4.6, 19.73], [7.01, 7.43, 31.28], [5.35, 9.25, 30.83], [0.09, 10.3, 30.79], [5.48, 11.26, 29.53], [4.09, 9.28, 29.34], [6.24, 8.27, 28.87], [0.02, 10.29, 27.68], [2.2, 9.28, 27.24], [4.57, 10.23, 27.06], [6.09, 8.35, 25.81], [0.74, 9.3, 25.5], [6.83, 11.21, 25.19], [4.53, 10.23, 23.93], [6.89, 9.29, 23.75], [1.45, 10.3, 23.31], [6.67, 11.16, 22.15], [5.04, 9.3, 21.65], [7.44, 8.42, 21.51], [1.34, 10.27, 20.15], [3.69, 9.27, 20.0], [5.94, 10.22, 19.69]], "relaxed_positions_A": [[1.91, 3.82, 7.12], [3.82, 1.91, 7.12], [3.82, 3.81, 9.16], [1.91, 1.91, 9.22], [3.82, 1.91, 11.3], [1.91, 3.82, 11.3], [1.92, 1.91, 13.43], [3.81, 3.83, 13.4], [1.9, 3.85, 15.53], [3.84, 1.9, 15.45], [0.06, 0.07, 17.82], [1.93, 1.87, 17.17], [1.91, 7.63, 7.12], [3.82, 5.72, 7.12], [3.82, 7.63, 9.16], [1.91, 5.72, 9.22], [3.82, 5.72, 11.3], [1.91, 7.63, 11.3], [1.9, 5.73, 13.46], [3.81, 7.63, 13.41], [1.92, 7.63, 15.57], [3.79, 5.72, 15.59], [-0.01, 3.61, 17.86], [1.85, 5.72, 17.59], [1.91, 0.0, 7.12], [3.82, 9.54, 7.12], [3.82, 11.45, 9.16], [1.91, 9.54, 9.22], [3.82, 9.54, 11.3], [1.91, 0.0, 11.3], [1.91, 9.53, 13.44], [3.81, 11.43, 13.38], [1.89, 11.4, 15.49], [3.76, 9.55, 15.54], [7.45, 7.7, 18.22], [1.83, 9.45, 17.61], [5.72, 3.82, 7.12], [0.0, 1.91, 7.12], [0.0, 3.81, 9.16], [5.72, 1.91, 9.22], [7.63, 1.91, 11.3], [5.72, 3.82, 11.3], [5.72, 1.91, 13.42], [7.63, 3.82, 13.4], [5.71, 3.78, 15.55], [7.59, 1.91, 15.5], [3.71, 11.33, 18.19], [5.63, 1.81, 17.45], [5.72, 7.63, 7.12], [0.0, 5.72, 7.12], [0.0, 7.63, 9.16], [5.72, 5.72, 9.22], [7.63, 5.72, 11.3], [5.72, 7.63, 11.3], [5.73, 5.73, 13.47], [0.01, 7.62, 13.42], [5.73, 7.62, 15.53], [0.01, 5.71, 15.58], [3.75, 3.74, 17.94], [5.7, 5.73, 17.4], [5.72, 0.0, 7.12], [0.0, 9.54, 7.12], [0.0, 11.45, 9.16], [5.72, 9.54, 9.22], [7.63, 9.54, 11.3], [5.72, 0.0, 11.3], [5.73, 9.53, 13.45], [0.01, 11.45, 13.37], [5.74, 0.03, 15.42], [0.06, 9.54, 15.51], [3.96, 7.79, 17.75], [5.76, 9.64, 17.21], [3.19, 10.28, 31.31], [1.52, 0.65, 30.85], [3.89, 1.7, 30.81], [1.66, 2.66, 29.56], [0.27, 0.68, 29.36], [2.42, 11.12, 28.9], [3.82, 1.69, 27.71], [6.01, 0.69, 27.27], [0.74, 1.63, 27.09], [2.27, 11.2, 25.83], [4.54, 0.71, 25.52], [3.0, 2.61, 25.22], [0.7, 1.64, 23.97], [3.02, 0.67, 23.71], [5.26, 1.67, 23.35], [2.89, 2.54, 22.18], [1.22, 0.68, 21.68], [3.66, 11.22, 21.44], [5.21, 1.7, 20.14], [7.54, 0.66, 20.18], [2.07, 1.7, 19.73], [3.19, 4.56, 31.31], [1.52, 6.38, 30.85], [3.89, 7.42, 30.81], [1.66, 8.38, 29.56], [0.27, 6.4, 29.36], [2.42, 5.4, 28.9], [3.82, 7.42, 27.71], [6.01, 6.41, 27.27], [0.74, 7.36, 27.09], [2.27, 5.48, 25.83], [4.54, 6.43, 25.52], [3.0, 8.34, 25.22], [0.7, 7.37, 23.98], [3.0, 6.42, 23.72], [5.25, 7.4, 23.35], [2.91, 8.34, 22.14], [1.23, 6.42, 21.72], [3.62, 5.51, 21.55], [5.2, 7.4, 20.27], [7.54, 6.44, 20.26], [2.14, 7.35, 19.75], [7.0, 1.7, 31.31], [5.34, 3.51, 30.85], [0.08, 4.56, 30.81], [5.47, 5.52, 29.56], [4.08, 3.54, 29.36], [6.23, 2.54, 28.9], [0.01, 4.55, 27.71], [2.2, 3.55, 27.27], [4.56, 4.49, 27.09], [6.08, 2.62, 25.83], [0.73, 3.57, 25.52], [6.82, 5.48, 25.22], [4.52, 4.5, 23.98], [6.83, 3.54, 23.72], [1.44, 4.53, 23.36], [6.73, 5.42, 22.19], [5.03, 3.53, 21.71], [7.47, 2.67, 21.48], [1.39, 4.57, 20.16], [3.72, 3.53, 20.25], [5.83, 4.62, 19.76], [7.0, 7.42, 31.31], [5.34, 9.24, 30.85], [0.08, 10.28, 30.81], [5.47, 11.25, 29.56], [4.08, 9.26, 29.36], [6.23, 8.26, 28.9], [0.01, 10.28, 27.71], [2.2, 9.27, 27.27], [4.56, 10.22, 27.09], [6.08, 8.34, 25.83], [0.73, 9.29, 25.52], [6.82, 11.2, 25.22], [4.5, 10.23, 23.96], [6.82, 9.28, 23.72], [1.44, 10.26, 23.35], [6.7, 11.16, 22.17], [5.11, 9.29, 21.75], [7.46, 8.38, 21.52], [1.35, 10.26, 20.18], [3.67, 9.28, 19.93], [5.98, 10.2, 19.71]], "largest_force_eV_per_A": 0.05}, "run_times": ["structure search with the learned potential PET-MAD and D3 (156 atoms): 373 s on 16 vCPUs (AMD EPYC).", "r²SCAN+rVV10 relaxation of a slab in our DFT code, 5 runs (72 to 156 atoms): 47 to 452 s each on 16 vCPUs (AMD EPYC, Intel Xeon).", "r²SCAN+rVV10 single point of a slab in our DFT code, 5 runs (72 to 156 atoms): 31 to 388 s each on 16 vCPUs (AMD EPYC, Intel Xeon)."]}